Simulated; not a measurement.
{"formula": "SrO2", "space_group": "C2/c", "property": "point defect", "of": {"defect": "N on O's site"}, "method": {"name": "HSE06 supercell at one k-point, with the atoms held where r²SCAN left them after a search in PBEsol, and corrected for its size", "program": "VASP 6.6.1, with our DFT code for the band gap and the permittivities, and pydefect 0.10.1 for the correction"}, "notes": ["Charges from +1 to −1 were calculated, in a supercell of 54 atoms whose images lie 9.8 Å apart. There, at one mean-value k-point, away from Γ, VASP relaxed twelve defect structures with PBEsol, and then, with r²SCAN, the best at each charge that the defect held. A relaxation stops, often at its first step in the second functional, once it is predicted to gain under 4 meV more in the first or 8 meV in the second, and that gain is counted. One that runs out of steps may have up to 50 meV left. The size correction (after Kumagai and Oba) uses a static permittivity of 8.0 to 10.1 by axis.", "Only the nearest neighbours are listed, so longer bonds may be left out.", "The remaining notes are on the crystal's structure and ground state.", "The gap in r²SCAN is typically 20 to 30% too narrow, by our tests."], "caution": "Some of these results are doubtful; see the notes after them.", "structure": {"cell": {"a": 7.45, "b": 3.738, "c": 7.242, "beta": 119.56}, "sites": [["Sr", "4e", 0, 0.1773, 0.25], ["O", "8f", 0.171, 0.3242, 0.0245]], "relaxed_in": "r²SCAN", "starting_structure": "a calculated one from the Open Quantum Materials Database"}, "values": {"host_band_gap_eV": 5.18, "stable_charges": [1, 0, -1], "transition_levels": [{"charges": "+1/0", "above_valence_band_eV": 1.42, "below_conduction_band_eV": 3.75}, {"charges": "0/-1", "above_valence_band_eV": 3.2, "below_conduction_band_eV": 1.97}]}, "ground_state": {"method": "r²SCAN", "program": "our DFT code", "energy_above_hull_meV_per_atom": 0, "magnetic_order": "none"}, "notes_on_the_results": {"notes": ["VASP then ran HSE06 on three of the defect's structures and on the perfect cell, with the atoms held. Those are the states that were stable in r²SCAN or might become so, and the hybrid hasn't tested any other charge. The valence-band top is the perfect cell's highest level, moved by r²SCAN's step from its k-point to the true top, and the gap of 5.2 eV is HSE06's by our DFT code.", "As the Fermi level rises through the gap, the defect's charge goes from +1 to 0, then −1. (+1/0) lies 1.42 eV above the valence-band top and 3.75 eV below the conduction-band bottom. (0/−1) lies 3.20 eV above the valence-band top and 1.97 eV below the conduction-band bottom.", "Counting from the valence-band top, the study from r²SCAN's energies, in the same gap, has (+1/0) at 1.39 eV; (0/−1) at 3.11 eV.", "At a charge of −1, it has 2 O at 1.45 to 1.52 Å, where O had 1 O at 1.49 Å, and lies 0.4 Å off the site, and one O atom has moved 1.7 Å towards the defect's site. At a charge of 0, with one unpaired electron and 58% of the atoms' spin on one N, it has 2 O at 1.37 Å, where O had 1 O at 1.49 Å, and lies 0.4 Å off the site, and one O atom has moved 1.9 Å towards the defect's site. At a charge of +1, it has 2 O at 1.27 Å, where O had 1 O at 1.49 Å, and lies 0.6 Å off the site, and one O atom has moved 2.1 Å towards the defect's site.", "At a charge of +1, HSE06 leaves a force of 1.7 eV/Å, net of any in the perfect cell, on an atom, so that state might gain up to some tenths of an eV by relaxing.", "In the study in r²SCAN, the last electron at a charge of −1 is bound hardly more deeply, if at all, than one that traps itself in the perfect crystal, which gains 2.27 eV with its self-interaction avoided. So it may belong or pass to the host, and that charge may not be stable. HSE06 often makes so wide a gap too narrow, by a few tenths of an eV or, in the widest, by over 2 eV, so levels may lie further from one edge or both than is given, and one just inside the true gap may be missed."], "on_the_method": {"known_error": "Only two deep acceptors' levels were checked, which were 0.06 and 0.13 eV deeper than measured."}}, "run_times": {"this_property": ["Our DFT code, r²SCAN single point (6 atoms, 108 k-points): 5 s on 4 vCPUs (AMD EPYC).", "Our DFT code, HSE06 single point with band energies (6 atoms, 60 k-points, bands at 3 k-points): 16 s on 16 vCPUs (AMD EPYC).", "Our DFT code, r²SCAN single point with band energies (6 atoms, 240 k-points, bands at 4 k-points): 7 s on 4 vCPUs (AMD EPYC).", "Our DFT code, r²SCAN DFPT Γ-point phonons, permittivity and Born charges with their ground state (6 atoms, 108 k-points, further k-points of its own for the field's response): 12 s on 16 vCPUs (AMD EPYC).", "pydefect, finite-size charge corrections, 13 runs: 2 to 3 s each on 4 vCPUs (AMD EPYC), summing to 28 s.", "Its runs, timed or not, include those on the perfect crystal, and the semilocal search for the defect's structures."]}}